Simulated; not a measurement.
{"formula": "LiBiMgF6", "space_group": "P-31c", "property": "electric field gradients and quadrupole couplings", "method": {"name": "r²SCAN", "program": "dft", "known_error": "In our tests on 74 crystals, 83 quadrupole couplings of various elements lay typically 10% from the measured ones, and within 25% four times in five, though small ones can be far off."}, "notes": ["The gradients are for atoms at rest. Vzz is the tensor's principal value of largest size. A coupling is the size of eQVzz/h, for the isotope's tabulated quadrupole moment Q (Stone, IAEA, INDC(NDS)-0833, 2021, and for Bi arXiv:2503.19488). The gradients are calculated with harder PAW data than usual, which can change the gradients at elements other than Bi by about a tenth.", "Spin–orbit coupling is left out, which can move the gradients at and beside Bi. In our tests it moved some heavy elements' by next to nothing, and Bi's in Bi₂Se₃ by over half.", "The remaining notes are on the crystal's structure and ground state.", "Without spin–orbit coupling, the gap in r²SCAN of a compound of Pb, Bi or Po can be far wider than the real one, as it is in PbTe and Bi₂Te₃.", "With spin–orbit coupling a gap in r²SCAN is usually too narrow, so it needn't be nearer the real one than the gap without."], "structure": {"cell": {"a": 5.147, "c": 9.881}, "sites": [["Li", "2c", "1/3", "2/3", 0.25], ["Bi", "2b", 0, 0, 0], ["Mg", "2d", "2/3", "1/3", 0.25], ["F", "12i", 0.0052, 0.3584, 0.6383]], "relaxed_in": "r²SCAN", "starting_structure": "a calculated one from the Alexandria database"}, "values": {"sites": {"Li": {"Vzz_1e21_V_per_m2": -0.022, "asymmetry": 0.0, "isotope": "7Li", "quadrupole_coupling_size_MHz": 0.021, "highest_NQR_line_MHz": 0.011}, "Bi": {"Vzz_1e21_V_per_m2": -6.47, "asymmetry": 0.0, "Vzz_axis": "along c", "isotope": "209Bi", "quadrupole_coupling_size_MHz": 66.1, "highest_NQR_line_MHz": 11.0}, "Mg": {"Vzz_1e21_V_per_m2": 0.186, "asymmetry": 0.0, "isotope": "25Mg", "quadrupole_coupling_size_MHz": 0.893, "highest_NQR_line_MHz": 0.268}, "F": {"Vzz_1e21_V_per_m2": 5.59, "asymmetry": 0.52}}}, "ground_state": {"method": "r²SCAN", "program": "dft", "energy_above_hull_meV_per_atom": 24, "magnetic_order": "none"}, "notes_on_the_results": {"notes": ["By Löwdin's projections, Bi's p orbital along the axis of Vzz holds 0.41 electrons, and the two across it 0.39 each on average. These counts move charge from anions to cations, so they compare only between sites with like neighbours, and to about 0.03 electron. In our tests an imbalance of under 0.2 electron followed the gradient poorly."]}, "run_times": {"this_property": ["r²SCAN single point with electric field gradients (18 atoms, 196 k-points, 800 eV cutoff): 54 s on 4 vCPUs (Intel Xeon).", "r²SCAN single point (18 atoms, 196 k-points): 27 s on 4 vCPUs (Intel Xeon).", "Together these used 5.4 vCPU-minutes."]}}